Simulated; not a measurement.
{"formula": "NbV3Ga2C2", "space_group": "P3m1", "property": "plasma frequency and Fermi velocity", "method": {"name": "r²SCAN", "program": "The DFT code and BoltzTraP2 26.3.1", "known_error": "In our tests on 28 metals, its plasma frequencies missed the measured ones by 13% in the median and were mostly too high, most of all in the magnets Fe and FeSn, at 1.7 and 2.6 times the measured."}, "notes": ["BoltzTraP2 interpolated the bands from 236 irreducible k-points. The sums over the Fermi surface are at 300 K, without spin–orbit coupling. The plasma frequency is Drude's, unscreened. All electrons are taken to have one mean free path λ, which isn't calculated. Correlations that make electrons heavier are left out."], "values": {"plasma_frequency_eV": 3.84, "rms_fermi_velocity_1e5_m_per_s": 3.45, "resistivity_times_mean_free_path_1e-16_ohm_m2": 12.8, "lowest_plasma_frequency_eV": 2.45, "highest_plasma_frequency_eV": 4.37, "resistivity_times_mean_free_path_along_best_axis_1e-16_ohm_m2": 10.3, "resistivity_times_mean_free_path_along_worst_axis_1e-16_ohm_m2": 24.3}, "structure": {"cell": {"a": 2.98, "c": 12.989}, "sites": [["Nb", "1a", 0, 0, 0], ["V", "1a", 0, 0, 0.3328], ["V", "1b", "1/3", "2/3", 0.4974], ["V", "1b", "1/3", "2/3", 0.8174], ["Ga", "1a", 0, 0, 0.6574], ["Ga", "1b", "1/3", "2/3", 0.1728], ["C", "1c", "2/3", "1/3", 0.415], ["C", "1c", "2/3", "1/3", 0.8975]], "relaxed_in": "r²SCAN", "starting_structure": "a calculated one from the Open Quantum Materials Database"}, "ground_state": {"method": "r²SCAN", "program": "dft", "energy_above_hull_meV_per_atom": 26, "magnetic_order": "none"}, "notes_on_the_results": {"notes": ["The plasma frequency is 4.37 eV in the ab plane and 2.45 along c, with a root mean square of 3.84. On their own k-mesh, these sums have 0.59 states per eV and atom at the Fermi level.", "The resistivity times λ is 10.3 × 10⁻¹⁶ Ω m² in the ab plane and 24.3 along c, with a harmonic mean of 12.8."]}, "run_times": {"this_property": ["r²SCAN single point with band energies, 2 runs (8 atoms, 441 k-points): 15 s (bands at 101 k-points) and 25 s (bands at 236 k-points) on 4 vCPUs (AMD EPYC).", "r²SCAN single point with band energies (8 atoms, 441 k-points, bands at 320 k-points): 15 s on 16 vCPUs (AMD EPYC).", "BoltzTraP2, band interpolation and Boltzmann transport, 2 runs (8 atoms, 8 bands): 6 s (101 irreducible k-points) and 6 s (236 irreducible k-points) on 4 vCPUs (AMD EPYC).", "Together these used 7.5 vCPU-minutes."]}}